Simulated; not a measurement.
{"subject": "Diffusion of one Mo adatom on Nb(110)", "series": ["Adatoms on Nb(110), in which the adatom changes", "Mo adatoms on metals' bcc (110) faces, in which the substrate's metal changes"], "substrate": "The cell has Nb₆₄ and one adatom, in 11.41 × 11.41 Å at 109°, and is 22.5 Å high. It was cut from the bcc crystal (a = 3.294 Å in r²SCAN+rVV10), with close-packed rows along x, and its lowest 32 atoms are held. The clean slab was relaxed in each semilocal method, also from one random shake, which found nothing lower by over 0.02 eV. No other reconstruction was tried, whatever the real face does.", "method": {"r²SCAN+rVV10": "Plane-wave PAW in the DFT code, with a cutoff of 450 eV (the middle of a smooth one), 3 × 3 k-points centred on Γ, Gaussian smearing of 0.15 eV extrapolated to zero, and a dipole correction. Spin is collinear, with a free moment. Each site and saddle is converged to 0.03 eV/Å on DFT's own forces, and each saddle's DFT curvature along its path is negative or nearly zero, unless a doubt says otherwise. Forces had an SCF tolerance of 1e-6 eV an atom, which is looser than the default. Each energy had the default, and the program's search for lower electronic states.", "PBEsol": "Converged in the same way at its own lattice constant (-0.7%), with a cutoff of 420 eV. Its points began at r²SCAN+rVV10's, and it had no search of its own for other sites or paths.", "RPBE": "Converged in the same way at its own lattice constant (+1.1%), with a cutoff of 420 eV. Its points began at r²SCAN+rVV10's, and it had no search of its own for other sites or paths.", "search": "The learned potential PET-MAD-S v1.6.0 and then PET-OMAD-S v1.0.0, corrected to this case's 11 r²SCAN+rVV10 points, proposed the structures. From 6 unlike places it found 1 site and traced 2 paths between sites, and 1 exchange with one surface atom, of which DFT followed the lowest if it came within about 0.6 eV of the hops. Every energy here is DFT's, but which sites a saddle joins, and the stability of each point in other directions, rest on that corrected potential. An exchange that DFT didn't follow can still end far below the adatom's lowest site.", "left_out": "The energies have no zero-point or thermal part, and no spin–orbit coupling. The cell is neutral, and the surface has no defects but those named."}, "known_errors": ["Against 87 measured barriers on flat faces, mostly of metals, r²SCAN+rVV10's median error is 26% (0.08 eV), more often too high than too low, which misses our mark of 20%. Between cases that share an adatom or a substrate and differ by over 0.1 eV, it has the right order in 169 of 186 pairs, with a mean error of 47% of the mean difference. The measurements have errors too, and those of different laboratories sometimes differ severalfold. On the 67 that all three have, the median errors are 25% in r²SCAN+rVV10, 26% in PBEsol and 19% in RPBE.", "Against 26 measured adsorption energies of metal atoms, nearly all on metals, r²SCAN+rVV10's median error is 26% (0.53 eV; always guessing the measured median gives 15%), and it binds too strongly in 21. That misses our mark of 10%.", "A harder search from other starts, begun on another potential, was made for 24 random cases of this sort. It changed none of 31 barriers by over 0.03 eV, and 2 more had a value in only one of the searches. Rearranged structures are only met by chance, and it met one over 0.1 eV below the usual search's lowest in 1 of those cases. In one its lowest site was 1.6 eV (20%) higher.", "In 15 random cases on flat metals, two more layers with a finer k-mesh and more vacuum changed barriers by a mean of 0.01 eV (2% of their mean size) and at most 0.03 eV, and adsorption energies by a mean of 0.04 eV (1% or less of their mean size) and at most 0.14 eV. In 1 case the larger cell gave no barrier. In one more the two cells' lowest sites were unlike structures, 2.8 eV apart.", "In 11 random cases on flat metals, a wider cell changed barriers by a mean of 0.01 eV (3% of their mean size) and at most 0.07 eV, and adsorption energies by a mean of 0.04 eV (1% of their mean size) and at most 0.11 eV. In one more the two cells' lowest sites were unlike structures, 1.1 eV apart."], "meanings": "An adsorption energy is from the clean slab and the free atom, and is negative where the atom binds. A barrier for hopping is the highest saddle on the lowest route that was found from the adatom's lowest site to a copy of it, less that site's energy. A structure counts as rearranged, and not as a site, if an atom of the slab has left its place, or if the adatom lies over 2 Å below where it would touch the slab from above (by covalent radii).", "energies_eV": {"barrier for hopping, in the easiest direction": {"r²SCAN+rVV10": 0.43, "PBEsol": 0.441, "RPBE": 0.4}, "adsorption energy": {"r²SCAN+rVV10": -4.362, "PBEsol": -5.394, "RPBE": -4.254}}, "agreement_between_methods": ["The barrier for hopping spans 0.041 eV among these 3 methods, or 10% of their mean size.", "The adsorption energy spans 1.140 eV among these 3 methods, or 24% of their mean size.", "They agree on the sign of each energy that more than one of them gives."], "rates_per_second": {"about": "At 25, 100, 250 and 400 °C, for crossing one copy of that saddle from the site that its barrier counts from, by transition-state theory with no tunnelling or recrossing. Every method takes r²SCAN+rVV10's prefactors, which treat the adatom alone, on a held slab, as a quantum harmonic oscillator. The prefactors haven't been checked against measurements, and an error of 0.1 eV in a barrier changes a rate 49-fold at 25 °C and 5.6-fold at 400 °C.", "hopping, in the easiest direction": {"prefactor": "1.8e12, 1.8e12, 1.8e12, 1.8e12 (from vibrations of 1.7, 3.4 and 6.5 THz at the site, and 3.2 and 6.4 THz across the saddle)", "r²SCAN+rVV10": "9.9e4, 2.9e6, 1.3e8, 1.1e9", "PBEsol": "6.5e4, 2.0e6, 1.0e8, 9.2e8", "RPBE": "3.2e5, 7.3e6, 2.6e8, 1.9e9", "fastest_over_slowest": "4.9, 3.6, 2.5, 2"}}, "routes_in_r²SCAN+rVV10": {"barrier for hopping, in the easiest direction": "Routes of this height span the whole plane. On the corrected potential one of them has 1 move, of 2.9 Å, and advances by (2.9, 0.0) Å."}, "sites_and_saddles_in_r²SCAN+rVV10": {"lowest site": {"place": "a long bridge (the lattice's own site)", "nearest_neighbours_A": "2 Nb at 2.40, 2 Nb at 2.85", "height_over_the_clean_slab's_outermost_atom_A": 1.63, "most_displaced_atom_of_the_slab": "Nb, by 0.12 Å", "adatom's_Bader_charge_e": -0.5, "adatom's_Hirshfeld_moment_muB": 0.0, "change_in_the_work_function_eV": -0.29, "atoms_around_the_adatom_A": "Mo 0.00 0.00 0.00; Nb -0.95 -1.35 -1.74; Nb 0.95 1.35 -1.74; Nb 1.96 -1.39 -1.53; Nb -1.96 1.39 -1.53; Nb 0.00 0.00 -3.97"}, "saddle of the hop": {"energy_over_the_lowest_site_eV": 0.43, "place": "a short bridge", "nearest_neighbours_A": "2 Nb at 2.35", "height_over_the_clean_slab's_outermost_atom_A": 1.74, "most_displaced_atom_of_the_slab": "Nb, by 0.18 Å", "adatom's_Bader_charge_e": -0.42, "adatom's_Hirshfeld_moment_muB": 0.0, "change_in_the_work_function_eV": -0.29, "adatom's_rough_share_of_the_motion_along_the_path": 0.9, "atoms_around_the_adatom_A": "Mo 0.00 0.00 0.00; Nb -0.53 1.42 -1.80; Nb 0.53 -1.42 -1.80; Nb -2.30 -1.26 -1.65; Nb 2.31 1.26 -1.65; Nb -3.43 1.39 -1.71; Nb 3.43 -1.39 -1.71"}}, "clean_surface": {"work_function_eV": {"r²SCAN+rVV10": 4.67, "PBEsol": 4.6, "RPBE": 4.35}, "top_layer's_d_band_centre_from_the_Fermi_level_eV": {"r²SCAN+rVV10": {"Nb": 0.98}}}, "free_atom": {"moment_muB": {"r²SCAN+rVV10": 6.0, "PBEsol": 6.0, "RPBE": 6.0}}, "run_times": ["r²SCAN+rVV10 relaxation of a bulk metal in the DFT code (1 atoms): 10 s on 8 vCPUs (AMD EPYC).", "r²SCAN+rVV10 relaxation of a clean slab (64 atoms): 424 s on 16 vCPUs (AMD EPYC).", "search for sites and paths on the learned potential PET-MAD-S v1.6.0 (65 atoms): 248 s on 8 vCPUs (AMD EPYC).", "r²SCAN+rVV10 single points that steer the search in the DFT code, 3 runs (65 atoms): 232 to 469 s each on 16 vCPUs (AMD EPYC).", "search for sites and paths on the learned potential PET-OMAD-S v1.0.0, corrected to the DFT points so far, 2 runs (65 atoms): 122 to 220 s each on 8 vCPUs (AMD EPYC).", "r²SCAN+rVV10 points that settle a minimum, and its search for lower states, in the DFT code (65 atoms): 948 s on 16 vCPUs (AMD EPYC).", "r²SCAN+rVV10 points that settle a saddle, and its search for lower states, in the DFT code (65 atoms): 1,561 s on 16 vCPUs (AMD EPYC).", "r²SCAN+rVV10 single point of a clean slab, with the search for lower states, in the DFT code (64 atoms): 1,320 s on 16 vCPUs (Intel Xeon).", "r²SCAN+rVV10 states of a free atom in the DFT code (1 atoms): 25 s on 8 vCPUs (AMD EPYC).", "r²SCAN+rVV10 single points for the adatom's vibrations in the DFT code, 2 runs (65 atoms): 255 to 299 s each on 16 vCPUs (AMD EPYC).", "PBEsol relaxation of a bulk metal in the DFT code (1 atoms): 8 s on 8 vCPUs (AMD EPYC).", "PBEsol relaxation of a clean slab, 2 runs (64 atoms): 22 to 318 s each on 16 vCPUs (AMD EPYC).", "PBEsol single point of a clean slab, with the search for lower states, in the DFT code (64 atoms): 333 s on 16 vCPUs (AMD EPYC).", "PBEsol states of a free atom in the DFT code (1 atoms): 10 s on 8 vCPUs (AMD EPYC).", "PBEsol points that settle a minimum, and its search for lower states, in the DFT code (65 atoms): 356 s on 16 vCPUs (AMD EPYC).", "PBEsol points that settle a saddle, and its search for lower states, in the DFT code (65 atoms): 749 s on 16 vCPUs (Intel Xeon).", "RPBE relaxation of a bulk metal in the DFT code (1 atoms): 8 s on 8 vCPUs (AMD EPYC).", "RPBE relaxation of a clean slab, 2 runs (64 atoms): 37 to 348 s each on 16 vCPUs (AMD EPYC).", "RPBE single point of a clean slab, with the search for lower states, in the DFT code (64 atoms): 356 s on 16 vCPUs (AMD EPYC).", "RPBE states of a free atom in the DFT code (1 atoms): 9 s on 8 vCPUs (AMD EPYC).", "RPBE points that settle a minimum, and its search for lower states, in the DFT code (65 atoms): 506 s on 16 vCPUs (AMD EPYC).", "RPBE points that settle a saddle, and its search for lower states, in the DFT code (65 atoms): 696 s on 16 vCPUs (AMD EPYC)."]}